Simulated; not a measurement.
{"formula": "Li3Bi", "space_group": "Fm-3m", "property": "relaxed structure and formation energy", "method": {"name": "r²SCAN", "program": "dft", "known_error": "On compounds other than oxides and halides in our tests, it missed measured formation enthalpies by 0.06 eV per atom and volumes by 1.6% on average. Its competing phases and elements may have used one too. Put on one zero, their energies agreed within 0.13 meV per atom in nine of ten, but about one magnetic run in fifty ended in another state."}, "notes": ["A learned potential took the relaxation's first steps, and DFT finished it. No distortion of lower symmetry was looked for, except any that an order of spins or orbitals brings, so the crystal may be unstable against one.", "The values with spin–orbit coupling rest on a further run, with no atom moved. All the others leave it out. In our tests on four compounds of Pb, formation energies lay 0.12 eV per atom below measured enthalpies on average without the coupling, and 0.03 below with it.", "The hull is built from a list of measured and predicted phases of these elements, in the same method. Most of those were relaxed by a learned potential and then loosely by DFT, which in a few left the potential's cell as it was.", "Without spin–orbit coupling, which lowers free atoms of Tl, Pb, Bi and Po, the cohesive energy is too high.", "A label such as Li1 counts that element's sites, in the structure's order.", "The formation energy is relative to bcc Li and rhombohedral Bi.", "A real form can lie above another if it is made at high pressure or temperature. DFT can also misrank two forms, as r²SCAN puts rutile above anatase, and hcp Co above bcc.", "Without spin–orbit coupling, the gap in r²SCAN of a compound of Pb, Bi or Po can be far wider than the real one, as it is in PbTe and Bi₂Te₃.", "With spin–orbit coupling a gap in r²SCAN is usually too narrow, so it needn't be nearer the real one than the gap without."], "structure": {"cell": {"a": 6.701}, "sites": [["Li", "4a", 0, 0, 0], ["Li", "8c", 0.25, 0.25, 0.25], ["Bi", "4b", 0.5, 0.5, 0.5]], "relaxed_in": "r²SCAN", "before_relaxation": {"source": "a calculated one from the Materials Project", "space_group": "Fm-3m", "cell": {"a": 6.691}, "sites": [["Li", "4a", 0, 0, 0], ["Li", "8c", 0.25, 0.25, 0.25], ["Bi", "4b", 0.5, 0.5, 0.5]]}}, "values": {"formation_energy_eV_per_atom": -0.625, "energy_above_hull_meV_per_atom": 7, "cohesive_energy_eV_per_atom": 2.38, "band_gap_eV": 0.76, "gap_is_direct": false, "least_direct_gap_eV": 1.57, "density_g_per_cm3": 5.07, "volume_Å3_per_atom": 18.81, "magnetic_order": "none", "formation_energy_with_spin_orbit_eV_per_atom": -0.6, "band_gap_with_spin_orbit_eV": 0.2, "least_direct_gap_with_spin_orbit_eV": 1.02, "dimensions_of_bonding": 3, "is_polar": false, "nearest_neighbours_Å": {"Li–Bi": 2.9, "Li–Li": 2.9}, "neighbours": {"Li1": "8 Li at 2.90 Å and 6 Bi at 3.35 Å", "Li2": "10 Li (4 at 2.90 and 6 at 3.35 Å) and 4 Bi at 2.90 Å", "Bi": "14 Li (8 at 2.90 and 6 at 3.35 Å)"}, "lowest_mixture_of_other_formulas": [{"formula": "Li27Bi10", "space_group": "C2/m", "share_of_atoms": 0.804, "formation_energy_eV_per_atom": -0.599, "structure_is_by_analogy": true}, {"formula": "Li5Bi", "space_group": "P-3m1", "share_of_atoms": 0.196, "formation_energy_eV_per_atom": -0.401, "structure_is_from": "Alexandria"}], "energy_above_that_mixture_meV_per_atom": -64}, "measured": ["The measured enthalpy of formation is −0.6 eV per atom, at 298 K, taken here to be of the form with space group Fm-3m (quoted by Stevanović et al., Physical Review B, 2012).", "The measured voltage against the metal of its Li atoms is 0.78 V, between LiBi and Li₃Bi, on lithiation, at 393 K, from charge–discharge curves, on a ball-milled composite (quoted by Chen et al., Nano-Micro Letters, 2026).", "A measured enthalpy of formation is usually for about 298 K, and from the elements in their standard states. It includes zero-point motion and the heat that the compound and its elements take up from 0 K, which a calculated formation energy leaves out.", "Measured: band gap 0.7 eV (thermal gap).", "Measured: density 5.03 g/cm³ (X-ray density).", "Measured: density 5.06 g/cm³ (Fm-3m).", "Measured: formation enthalpy -230 kJ/mol.", "Measured: formation enthalpy -232.3 kJ/mol, or -0.6019 eV/atom."], "notes_on_the_results": {"notes": ["The crystal lies 7 meV per atom above another structure of this formula, one from the Materials Project in space group P6_3/mmc. That structure has a formation energy of −0.631 eV per atom and 20.9 Å³ per atom, and is listed with 8 atoms in its primitive cell. On its own mesh of k-points, that structure's gap is 0.9 eV in r²SCAN (a full calculation, which looks between those k-points, may find it up to 1 eV narrower, or closed).", "The relaxed crystal is itself among the listed phases, one from the Materials Project, and the Materials Project or the COD lists a sample in its space group.", "No moments survive from a start with parallel spins.", "The band gap is indirect, from a point near k = (0.14, 0.14, 0) to X. The least direct gap lies at Γ. Here k is in the reciprocal axes of the conventional cell."]}, "run_times": {"relaxation_and_ground_state": ["r²SCAN single point, 3 runs (4 atoms): from 3 s (6×6×6 k-mesh) to 7 s (8×8×8 k-mesh) on 4 vCPUs, summing to 15 s.", "r²SCAN relaxation (4 atoms, 6×6×6 k-mesh, 5 steps): 6 s on 4 vCPUs (Intel Xeon Platinum 8488C).", "r²SCAN single point with band energies, 3 runs (4 atoms, 7×7×7 k-mesh): from 2 s (bands at 6 k-points) to 3 s (bands at 18 k-points) on 4 vCPUs, summing to 8 s.", "r²SCAN+SOC single point with band energies, 2 runs (4 atoms, 6×6×6 k-mesh): 3 s (bands at 9 k-points) and 5 s (with a search for the band edges over many further k-points) on 4 vCPUs (Intel Xeon).", "Together these used 2.5 vCPU-minutes."]}}